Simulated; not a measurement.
{"formula": "Sr2NiGa7", "space_group": "P-4m2", "property": "optical response and colour of a metal", "method": {"name": "r²SCAN", "program": "dft", "known_error": "In our tests on 21 metals, its reflectance near 633 nm missed the measured one by 4 percentage points in the median, but by 19 to 28 in copper, TiN and AuAl₂, and in an earlier test by 38 in VN."}, "notes": ["The spectrum is that of independent particles, without local fields or spin–orbit coupling. The free electrons' damping isn't calculated, but taken as 0.1 eV. The transitions between bands are smeared by 0.1 eV, and their lifetimes, which would smooth peaks and dips, are left out.", "A reflectance is a flat surface's at normal incidence, and the colour is that of its mirror reflection in daylight. They and ε are means over polarisations. The film is free-standing and has that mean ε, and the sunlight is AM1.5G. The sphere is far smaller than the wavelength, and a value for a range is a mean over photon energy.", "The lowest plasmon is taken as the first energy at which ε₁ rises through zero with an ε₂ under 2, or under 5 if that zero is sharp. The strongest peak of energy loss can lie far higher. Over 8 eV ε₁ often grazes zero, so the plasmon can be many eV wide, and another zero could have counted. Its energy hasn't been tested against measurement."], "structure": {"cell": {"a": 4.299, "c": 10.766}, "sites": [["Sr", "2g", 0, 0.5, 0.2439], ["Ni", "1a", 0, 0, 0], ["Ga", "1b", 0.5, 0.5, 0], ["Ga", "1c", 0.5, 0.5, 0.5], ["Ga", "1d", 0, 0, 0.5], ["Ga", "2g", 0, 0.5, 0.6389], ["Ga", "2g", 0, 0.5, 0.8791]], "relaxed_in": "r²SCAN", "starting_structure": "a calculated one from the Alexandria database"}, "values": {"unscreened_plasma_energy_of_free_electrons_eV": 4.83, "least_unscreened_plasma_energy_over_polarisations_eV": 3.3, "polarisation_of_plasmon_and_onset": "across c", "lowest_plasmon_eV": 13.19, "interband_onset_eV": null, "reflectance_percent": {"450 nm": 54, "550 nm": 60, "633 nm": 60, "650 nm": 59}, "permittivity_at_633_nm": {"ε1": -1.7, "ε2": 29}, "interband_ε2": {"0.5 eV": 56, "0.75 eV": 33, "1 eV": 22, "1.25 eV": 17, "1.5 eV": 16, "2 eV": 27, "3 eV": 15, "5 eV": 6.7}, "plasmonic_quality_−ε1/ε2_at_633_nm": 0.06, "colour_CIELAB": {"L*": 82, "a*": 0, "b*": 5, "C*": 5}, "sunlight_absorbed_by_an_opaque_piece_percent": 40, "daylight_through_a_10_nm_film_percent": 19, "width_of_hyperbolic_range_eV": 0.0, "absorption_of_a_small_sphere_in_water_um2_per_um3": {"400 to 700 nm": 14, "700 to 1350 nm": 6.0}, "mean_interband_ε2_from_800_to_2500_nm": 26}, "ground_state": {"method": "r²SCAN", "program": "dft", "energy_above_hull_meV_per_atom": 68, "magnetic_order": "none"}, "notes_on_the_results": {"notes": ["The free electrons' plasma energy is 4.83 eV (5.4 across c and 3.3 along c). The plasmon is given for light polarised across c, where the crystal conducts best. That polarisation's ε₁ first rises through zero at 1.37 eV, but with an ε₂ of 13 that is too damped to count as a plasmon. The lowest zero that is sharp, or has little loss, is the plasmon at 13.19 eV.", "Up to 8 eV, the mean ε₂ of the transitions between bands has a local peak of 30 at 1.8 eV. For light polarised across c, the ε₂ of the transitions between bands is already over 1 at 0.3 eV, the lowest energy that is looked at, so no onset is given. A clear window, in which it stays under 1 just above the plasmon, is looked for only where the plasmon lies under 5 eV.", "At 633 nm, by axis, ε is −4.6 + 31i across c and 4.1 + 23i along c. Depending on the polarisation, it reflects 63% across c and 54% along c, a contrast of 10 points by the unrounded values.", "Between 0.5 and 5 eV, a small sphere of it in water absorbs with its most prominent peak at 1.36 eV, where its cross-section for each volume is 10 μm² per μm³ and ε is −1.1 + 13i for the polarisation that absorbs most. By 5 eV that cross-section has risen further, to 73. The sphere's plasmon needs ε₁ near −3.5 and a small ε₂.", "From 2.68 eV to 3.23 eV, ε₁ is negative for one polarisation and positive for another, and that is the widest of several such stretches. But to count as hyperbolic it has to be larger in size than ε₂ in both, and no such range is 0.05 eV wide. Within that stretch it comes nearest at 2.96 eV, where ε is −5.2 + 15i across c and 2.6 + 16i along c."]}, "run_times": {"this_property": ["r²SCAN single point with independent-particle optics (10 atoms, 294 k-points, 147-point k-mesh for the optics, 139 bands, k·p interpolation between the k-points): 95 s on 4 vCPUs (AMD EPYC)."]}}